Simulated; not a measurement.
{"formula": "PbSe", "space_group": "Cmcm", "property": "point defect", "of": {"defect": "Se vacancy"}, "method": {"name": "DD-RSH-CAM supercell at one k-point, with the atoms held where r²SCAN+rVV10 left them after a search in PBEsol, and corrected for its size", "program": "VASP 6.6.1, with our DFT code for the band gap and the permittivities, our DFT code for the step to the valence-band top, and pydefect 0.10.1 for the correction", "known_error": "Seven anion vacancies' levels were 0.2 eV from measured ones on average. Any check of this hybrid's levels against measurement, here or in the notes, used r²SCAN's step from the supercell's highest filled level to the valence-band top. None was repeated with the hybrid's own step, which is used here. That step is calculated in our DFT code, and is taken to be the same in VASP."}, "notes": ["The remaining notes are on the crystal's structure and ground state.", "A real form can lie above another if it is made at high pressure or temperature. DFT can also misrank two forms, as r²SCAN puts rutile above anatase, and hcp Co above bcc.", "Without spin–orbit coupling, the gap in r²SCAN+rVV10 of a compound of Pb, Bi or Po can be far wider than the real one, as it is in PbTe and Bi₂Te₃.", "With spin–orbit coupling a gap in r²SCAN+rVV10 is usually too narrow, so it needn't be nearer the real one than the gap without."], "caution": "Some of these results are doubtful; see the notes after them.", "structure": {"cell": {"a": 4.276, "b": 11.998, "c": 4.431}, "sites": [["Pb", "4c", 0, 0.1284, 0.25], ["Se", "4c", 0, 0.3624, 0.25]], "relaxed_in": "r²SCAN+rVV10", "starting_structure": "a calculated one from the Materials Project"}, "values": {"host_band_gap_eV": 1.21, "stable_charges": [2, 0], "further_charges_may_be_stable": true, "transition_levels": [{"charges": "+2/0", "above_valence_band_eV": 0.85, "below_conduction_band_eV": 0.36}]}, "ground_state": {"method": "r²SCAN+rVV10", "program": "our DFT code", "energy_above_hull_meV_per_atom": 35, "magnetic_order": "none"}, "notes_on_the_results": {"notes": ["Charges from +2 to 0 were calculated, in a supercell of 48 atoms whose images lie 12.0 Å apart. There, at one mean-value k-point, away from Γ, VASP relaxed seven defect structures with PBEsol, and then, with r²SCAN+rVV10, the best at each charge that the defect held. A relaxation stops, often at its first step in the second functional, once it is predicted to gain under 4 meV more in the first or 8 meV in the second, and that gain is counted. One that runs out of steps may have up to 50 meV left. The size correction (after Kumagai and Oba) uses a static permittivity taken as 18 to over 200 by axis. In our DFT code's perturbation theory with r²SCAN a polar vibration is too near zero in frequency to fix the permittivity, and that vibration is taken as real and very soft.", "VASP then ran DD-RSH-CAM on three of the defect's structures and on the perfect cell, with the atoms held. Those are the states that were stable in r²SCAN or might become so, and the hybrid hasn't tested any other charge. The valence-band top is the perfect cell's highest level, moved by DD-RSH-CAM's own step from its k-point to the true top, and the gap of 1.2 eV is DD-RSH-CAM's by our DFT code. These values leave out spin–orbit coupling, which narrows the ground state's gap by 0.47 eV. The step from the perfect cell's highest filled level to the valence-band top is 0.36 eV, by two DD-RSH-CAM runs in our DFT code on r²SCAN+rVV10's structures: the perfect supercell at its one k-point, and the crystal's own cell on a k-mesh. Having only one k-point shifts that level, usually downwards through the exact exchange, and counting the step from it cancels that error. DD-RSH-CAM's share of exact exchange falls from 100% at short range to 7% at long range, which is the inverse of the crystal's electronic permittivity, and is half way between at 0.4 Å.", "As the Fermi level rises through the gap, the defect's charge goes from +2 to 0. (+2/0) lies 0.85 eV above the valence-band top and 0.36 eV below the conduction-band bottom. It takes more than one electron at once, but there the charge +1 lies 0.05 eV higher, so near that a negative U isn't shown. No negative state was found to be stable in the gap.", "Counting from the valence-band top, the study from r²SCAN+rVV10's energies, in HSE06's gap of 1.3 eV, has (+2/0) at 0.85 eV. That puts (+2/0) 0.48 eV below HSE06's conduction-band bottom.", "At a charge of +2, its 5 nearest Pb (at first 2.81 to 3.08 Å away) move by 0.1 to 0.5 Å outwards. At a charge of 0, its 5 nearest Pb (at first 2.81 to 3.08 Å away) move by up to 0.4 Å inwards.", "No run was made at a negative charge, since the search stops where PBEsol shows no level of the defect's own for more electrons, so such a state isn't ruled out.", "The remaining notes are on the crystal's structure and ground state.", "The crystal lies 35 meV per atom above another structure of this formula, a measured one (COD 9011360) in space group Fm-3m."]}, "run_times": {"this_property": ["Our DFT code, r²SCAN DFPT permittivity and Born charges with their ground state (4 atoms, 200 k-points, 1,890-point k-mesh for the density and further k-points of its own for the field's response): 3.9 min on 4 vCPUs (AMD EPYC).", "Our DFT code, RPA@r²SCAN dielectric matrix at one q-point with its ground state (4 atoms, 6 k-points, 1,020 empty bands, 150 eV screening cutoff): 24 s on 16 vCPUs (Intel Xeon).", "Our DFT code, DD-RSH-CAM single point (4 atoms, 144 k-points): 30 s on 16 vCPUs (AMD EPYC).", "Our DFT code, DD-RSH-CAM's screened stand-in single point with band energies (4 atoms, 144 k-points, bands at 8 k-points): 73 s on 16 vCPUs (AMD EPYC).", "Our DFT code, r²SCAN single point, 2 runs (4 atoms): 4 s (72 k-points) and 9 s (420 k-points) on 4 vCPUs (Intel Xeon 6975P-C).", "Our DFT code, r²SCAN single point with band energies, 3 runs (4 atoms): from 5 s (72 k-points, bands at 40 k-points) to 11 s (72 k-points, bands at 104 k-points) on 4 vCPUs, summing to 24 s.", "Our DFT code, HSE06 single point with band energies (4 atoms, 144 k-points, bands at 8 k-points): 1.8 min on 16 vCPUs (Intel Xeon).", "Our DFT code, r²SCAN DFPT Γ-point phonons, permittivity and Born charges with their ground state (4 atoms, 200 k-points, 1,890-point k-mesh for the density and further k-points of its own for the field's response): 3.3 min on 16 vCPUs (Intel Xeon).", "Our DFT code, r²SCAN DFPT Γ-point phonons with their ground state (4 atoms, 864 k-points): 37 s on 16 vCPUs (AMD EPYC).", "pydefect, finite-size charge corrections, 8 runs: 3 to 4 s each on 4 vCPUs (AMD EPYC), summing to 25 s.", "Our DFT code, DD-RSH-CAM single point of the perfect supercell for the step to the valence-band top (48 atoms, 1 k-point): 20 s on 16 vCPUs (Intel Xeon).", "Our DFT code, DD-RSH-CAM single point with band edges for the step to the valence-band top (4 atoms, 180 k-points): 10 s on 16 vCPUs (Intel Xeon).", "Its runs, timed or not, include those on the perfect crystal, and the semilocal search for the defect's structures."]}}